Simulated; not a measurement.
{"formula": "V6CoGe", "space_group": "Pm-3", "property": "magnetic ordering temperature, exchange couplings and magnons", "method": {"name": "r²SCAN linear response, with a classical Monte Carlo", "program": "The DFT code and UppASD 6.0.2"}, "notes": ["The spins are turned slightly, with all the electrons free to relax, and the energy is mapped on E = −Σ J e·e over pairs of unit vectors, so a positive J favours parallel spins.", "The response is on a k-mesh of 432 points, with 172 empty bands and a smearing of 0.1 eV.", "The model leaves out anisotropy, which can hold a collinear order against a small gain.", "The Curie–Weiss temperature is much rougher than an ordering temperature, and can have the wrong sign where couplings compete.", "A coupling's neighbours are the number of such pairs that an atom of its first site has, on average.", "The remaining notes are on the crystal's structure and ground state.", "r²SCAN puts the magnetic metals Cr, Fe and Co too low in energy beside many of their compounds, so one that has been made can seem unstable, most of all where that element is among its competing phases.", "r²SCAN can give a metal moments that are too large, or that the real one lacks, and can choose the wrong order."], "caution": "Some of these results are doubtful; see the notes after them.", "values": {"neel_temperature_K": null, "mean_field_temperature_K": null, "curie_weiss_temperature_K": -125, "model_keeps_the_order": false, "magnon_bandwidth_meV": null, "mean_spins_with_what_they_induce_μB": {"Co": 0.78}, "chief_couplings": [{"pair": "Co–Co", "distance_Å": 4.68, "neighbours": 2, "spins": "opposed", "J_meV": -4.95}, {"pair": "Co–Co", "distance_Å": 4.68, "neighbours": 2, "spins": "parallel", "J_meV": 3.63}, {"pair": "Co–Co", "distance_Å": 4.68, "neighbours": 2, "spins": "parallel", "J_meV": -3.07}, {"pair": "Co–Co", "distance_Å": 6.62, "neighbours": 4, "spins": "opposed", "J_meV": -2.55}, {"pair": "Co–Co", "distance_Å": 6.62, "neighbours": 4, "spins": "opposed", "J_meV": -1.83}, {"pair": "Co–Co", "distance_Å": 6.62, "neighbours": 4, "spins": "parallel", "J_meV": 0.42}, {"pair": "Co–Co", "distance_Å": 8.11, "neighbours": 8, "spins": "opposed", "J_meV": -0.5}, {"pair": "Co–Co", "distance_Å": 9.37, "neighbours": 4, "spins": "parallel", "J_meV": -0.59}, {"pair": "Co–Co", "distance_Å": 9.37, "neighbours": 2, "spins": "parallel", "J_meV": 0.15}, {"pair": "Co–Co", "distance_Å": 10.47, "neighbours": 24, "spins": "33% opposed", "J_meV": {"from": -0.42, "to": 0.17}}]}, "structure": {"cell": {"a": 4.683}, "sites": [["V", "6f", 0.2432, 0, 0.5], ["Co", "1a", 0, 0, 0], ["Ge", "1b", 0.5, 0.5, 0.5]], "relaxed_in": "r²SCAN", "starting_structure": "a calculated one, made by putting other elements into a structure from the Materials Project or the Crystallography Open Database and relaxing it with the learned potential PET-OMat"}, "ground_state": {"method": "r²SCAN", "program": "dft", "energy_above_hull_meV_per_atom": 39, "magnetic_order": "antiferromagnetic"}, "notes_on_the_results": {"notes": ["In this calculation it is a metal. The moment on V (0.19 μB) counts as induced, and not as a spin.", "All of one atom's couplings add up to: Co +32.0 meV. In such a sum each counts as positive where it favours this order. The model fades them out between 7 and 14 Å, and each sum is of the faded ones, though the chief couplings are given whole. Pairs that the crystal's symmetry relates have different couplings in this order, which no Heisenberg model on a rigid lattice would give. One cause may be that the order strains the cell, so that the pairs' lengths differ from those listed by up to 0.03 Å. The couplings are therefore averaged for all but the magnons, and then add up to: Co +4.24 meV. In the model, parallel spins lie 18 meV per spin above this order, with the structure held.", "Cooled in UppASD, the model ends in a spiral or canted state, 0.68 meV per spin below this order. That gain is 24.3% of the cooled state's energy. In that state the Co–Co pairs at 4.68 Å that are parallel in this order have a mean cosine of −0.44, and the Co–Co pairs at 6.62 Å that are opposed in this order have a mean cosine of −0.44.", "In a classical Monte Carlo (UppASD) the cooled state orders at 10 K, against 22 K in mean field. Since that state isn't the collinear order that was calculated, neither of its temperatures is given as a value. Couplings from small turns may not hold so far from the calculated order, so they suggest only that turning some spins would lower it. Moments this small change their size as they turn, which the model leaves out, so the temperatures may be wrong by a factor of two or more.", "The remaining notes are on the crystal's structure and ground state.", "In its magnetic order, a distortion strains the crystal by up to 0.3%, which is averaged out in the structure that is given."]}, "run_times": {"this_property": ["r²SCAN single point (16 atoms, 64 k-points, spin-polarised, light settings): 23 s on 4 vCPUs (AMD EPYC).", "r²SCAN single point with exchange couplings (16 atoms, 432 k-points, spin-polarised): 41 min on 16 vCPUs (AMD EPYC).", "UppASD, classical Heisenberg Monte Carlo temperature scan with the model's ground state and spin waves (2 spins and 92 couplings per cell, supercells of some thousands of spins): 28 s on 16 vCPUs (Intel Xeon).", "Together these used 11 vCPU-hours."]}}